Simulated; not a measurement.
{"formula": "Nb4FeRu5", "space_group": "C2/m", "property": "plasma frequency and Fermi velocity", "method": {"name": "r²SCAN", "program": "The DFT code and BoltzTraP2 26.3.1", "known_error": "In our tests on 28 metals, its plasma frequencies missed the measured ones by 13% in the median and were mostly too high, most of all in the magnets Fe and FeSn, at 1.7 and 2.6 times the measured."}, "notes": ["BoltzTraP2 interpolated the bands from 1009 irreducible k-points. The sums over the Fermi surface are at 300 K, without spin–orbit coupling. The plasma frequency is Drude's, unscreened. All electrons are taken to have one mean free path λ, which isn't calculated. Correlations that make electrons heavier are left out.", "These are the figures of the magnetic order that is given, and can change much with that order.", "The remaining notes are on the crystal's structure and ground state.", "r²SCAN puts the magnetic metals Cr, Fe and Co too low in energy beside many of their compounds, so one that has been made can seem unstable, most of all where that element is among its competing phases.", "r²SCAN can give a metal moments that are too large, or that the real one lacks, and can choose the wrong order."], "values": {"plasma_frequency_eV": 3.17, "rms_fermi_velocity_1e5_m_per_s": 3.52, "resistivity_times_mean_free_path_1e-16_ohm_m2": 19.1, "lowest_plasma_frequency_eV": 2.48, "highest_plasma_frequency_eV": 3.58, "resistivity_times_mean_free_path_along_best_axis_1e-16_ohm_m2": 14.7, "resistivity_times_mean_free_path_along_worst_axis_1e-16_ohm_m2": 29.6, "spin_polarisation_of_current_percent": -3}, "structure": {"cell": {"a": 14.391, "b": 4.284, "c": 5.337, "beta": 112.36}, "sites": [["Nb", "4i", 0.1955, 0, 0.1253], ["Nb", "4i", 0.4193, 0, 0.6629], ["Fe", "2a", 0, 0, 0], ["Ru", "2c", 0, 0, 0.5], ["Ru", "4i", 0.2025, 0, 0.6146], ["Ru", "4i", 0.3829, 0, 0.1394]], "relaxed_in": "r²SCAN", "starting_structure": "a calculated one from the Alexandria database"}, "ground_state": {"method": "r²SCAN", "program": "dft", "energy_above_hull_meV_per_atom": 52, "magnetic_order": "ferromagnetic"}, "notes_on_the_results": {"notes": ["The plasma frequency is 3.58 eV at 3° from c, 3.34 along b and 2.48 at 3° from the normal to the bc plane, with a root mean square of 3.17.", "The resistivity times λ is 14.7 × 10⁻¹⁶ Ω m² at 2° from c, 18.0 along b and 29.6 at 2° from the normal to the bc plane, with a harmonic mean of 19.1.", "The mean plasma frequency is 2.21 eV for the majority spin and 2.27 eV for the minority spin, which add in squares. In these sums the two spins have 0.29 and 0.18 states per eV and atom, with root-mean-square velocities of 3.13 and 4.06 × 10⁵ m/s. With one relaxation time, the current's spin polarisation is 3%, in favour of the minority spin."]}, "run_times": {"this_property": ["r²SCAN single point with band energies, 6 runs (10 atoms, 576 k-points, spin-polarised): from 32 s (bands at 137 k-points) to 55 s (bands at 320 k-points) on 16 vCPUs (AMD EPYC), summing to 4.1 min.", "BoltzTraP2, band interpolation and Boltzmann transport, 3 runs (10 atoms): from 4 s (12 bands, 137 irreducible k-points) to 6 s (12 bands, 1,009 irreducible k-points) on 4 vCPUs (AMD EPYC), summing to 16 s.", "Together these used 67 vCPU-minutes."]}}